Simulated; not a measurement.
{"formula": "K2Na3OsO6", "space_group": "C2/m", "property": "electric field gradients and quadrupole couplings", "method": {"name": "r²SCAN", "program": "dft", "known_error": "These runs use the DFT code's usual PAW data, as the ground state did."}, "notes": ["The gradients are for atoms at rest. Vzz is the tensor's principal value of largest size. A coupling is the size of eQVzz/h, for the isotope's tabulated quadrupole moment Q (Stone, IAEA, INDC(NDS)-0833, 2021). A site's number counts its element's sites in the structure's order.", "Spin–orbit coupling is left out, which can move the gradients at and beside Os. In our tests it moved some heavy elements' by next to nothing, and Bi's in Bi₂Se₃ by over half.", "We haven't compared a gradient at Os with measurement, so the known error doesn't cover it.", "The gradients are those of the magnetic state, whose order, uneven filling of the orbitals or slight distortion can give a site a gradient or an asymmetry that the structure's symmetry forbids. Where it makes a site's atoms differ, the largest is given. An NQR line leaves out the hyperfine field of that order, which would split it.", "The gradient at Os depends on how its open d shell is filled, which spin–orbit coupling, left out here, can change. In our tests on four salts of Fe with nearly degenerate d orbitals, the splittings were mostly 1.6 to 3 times too large.", "The remaining notes are on the crystal's structure and ground state.", "The magnetic orders were compared without spin–orbit coupling, which is strong on Os, and can change which is lowest.", "r²SCAN can choose the wrong magnetic order, or give one to a crystal that really has none."], "caution": "Some of these results are doubtful; see the notes after them.", "structure": {"cell": {"a": 6.147, "b": 10.796, "c": 5.583, "beta": 112.29}, "sites": [["K", "4g", 0, 0.1699, 0], ["Na", "2c", 0, 0, 0.5], ["Na", "4h", 0, 0.3484, 0.5], ["Os", "2b", 0, 0.5, 0], ["O", "4i", 0.3164, 0, 0.1972], ["O", "8j", 0.1984, 0.3751, 0.2261]], "relaxed_in": "r²SCAN", "starting_structure": "a calculated one from the Alexandria database"}, "values": {"sites": {"K": {"Vzz_1e21_V_per_m2": 3.28, "asymmetry": 0.58, "isotope": "39K", "quadrupole_coupling_size_MHz": 4.78, "highest_NQR_line_MHz": 2.52}, "Na1": {"Vzz_1e21_V_per_m2": 3.12, "asymmetry": 0.7, "isotope": "23Na", "quadrupole_coupling_size_MHz": 7.84, "highest_NQR_line_MHz": 4.23}, "Na2": {"Vzz_1e21_V_per_m2": -1.91, "asymmetry": 0.24, "isotope": "23Na", "quadrupole_coupling_size_MHz": 4.81, "highest_NQR_line_MHz": 2.43}, "Os": {"Vzz_1e21_V_per_m2": 15.3, "asymmetry": 0.42, "Vzz_axis": "at 13° to its shortest bond (to O)", "isotope": "189Os", "quadrupole_coupling_size_MHz": 319, "highest_NQR_line_MHz": 164}, "O1": {"Vzz_1e21_V_per_m2": 2.2, "asymmetry": 0.34, "isotope": "17O", "quadrupole_coupling_size_MHz": 1.36, "highest_NQR_line_MHz": 0.4}, "O2": {"Vzz_1e21_V_per_m2": 6.28, "asymmetry": 0.85, "isotope": "17O", "quadrupole_coupling_size_MHz": 3.89, "highest_NQR_line_MHz": 1.05}}}, "ground_state": {"method": "r²SCAN", "program": "dft", "energy_above_hull_meV_per_atom": 47, "magnetic_order": "antiferromagnetic"}, "notes_on_the_results": {"notes": ["By Löwdin's projections in the DFT code, Os's d orbitals hold 5.49 electrons, and dxy + dx²−y² − (dxz + dyz)/2 − dz² is +0.40, with z along the axis of Vzz. These counts move charge from anions to cations, so they compare only between sites with like neighbours, and to about 0.03 electron. A positive imbalance makes Vzz more positive, but uneven p orbitals, which aren't counted, often outweigh it.", "Where the asymmetry is near 1, Vzz's sign and axis say little.", "The remaining notes are on the crystal's structure and ground state.", "Without a U, the gap in r²SCAN of a compound with moments on an open d shell can be several times too narrow."]}, "run_times": {"this_property": ["r²SCAN single point with electric field gradients (24 atoms, 320 k-points, spin-polarised): 34 s on 16 vCPUs (Intel Xeon).", "r²SCAN single point (24 atoms, 320 k-points, spin-polarised): 1.9 min on 16 vCPUs (Intel Xeon).", "Together these used 40 vCPU-minutes."]}}